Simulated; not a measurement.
{"material": "amorphous As₁₂Te₅₀S₃₈", "nominal_atomic_percent": {"As": 12.0, "S": 38.0, "Te": 50.0}, "how_its_cells_were_made": "A learned potential (a NEP) cooled 6 melts of about 100 atoms (starting temperature 1200 K) at 0.7 K/ps, under 0.3 GPa, and another, PET-MAD, annealed them. VASP, in r²SCAN+rVV10 without spin, then relaxed each glass's atoms and volume at 0 K. The melts were cooled under a load, which was chosen to bring six trial glasses near their measured densities. So fast a quench leaves more disorder than a real glass has, and the composition may really crystallise or unmix.", "cell": "Number 6 of 6. One cell's values scatter about the glass's.", "atoms_in_the_cell": {"As": 12, "S": 38, "Te": 50}, "structure": {"method": "A learned potential's quench, last relaxed in r²SCAN+rVV10 by our DFT code.", "cubic_cell_side_angstrom": 14.483, "positions_angstrom": {"As": [[10.55, 7.94, 13.42], [7.49, 7.75, 11.35], [4.39, 10.54, 8.12], [13.2, 6.09, 4.54], [13.02, 3.24, 12.83], [4.68, 14.0, 8.51], [5.6, 2.42, 1.55], [6.27, 5.65, 1.24], [1.19, 12.04, 7.5], [0.39, 9.12, 5.4], [4.86, 9.57, 14.42], [7.92, 8.52, 1.57]], "S": [[13.02, 5.81, 6.78], [10.19, 4.41, 11.21], [1.57, 9.57, 3.49], [0.99, 6.14, 4.29], [3.59, 1.37, 1.71], [6.99, 10.3, 0.58], [3.77, 6.44, 14.38], [0.07, 4.71, 13.76], [7.26, 5.5, 10.86], [4.93, 0.54, 10.5], [3.53, 5.57, 9.4], [11.47, 2.94, 0.16], [8.27, 7.29, 13.42], [1.62, 14.24, 7.03], [4.8, 7.72, 13.0], [4.84, 10.89, 12.65], [3.39, 4.66, 13.5], [9.28, 10.39, 11.57], [2.85, 11.0, 6.42], [7.62, 5.36, 8.87], [6.65, 13.11, 7.85], [8.87, 14.37, 1.09], [11.32, 6.83, 0.65], [8.2, 2.35, 13.71], [0.81, 3.34, 2.13], [12.86, 8.37, 4.65], [3.82, 12.14, 9.59], [13.83, 8.76, 8.4], [6.06, 7.61, 2.47], [10.42, 9.98, 14.43], [5.74, 7.25, 6.87], [11.98, 5.1, 11.93], [8.4, 4.82, 1.94], [3.55, 8.84, 9.3], [14.08, 4.78, 1.27], [14.26, 3.01, 5.25], [0.17, 3.72, 10.63], [4.99, 4.39, 2.6]], "Te": [[10.1, 5.62, 8.45], [11.01, 10.72, 6.78], [11.94, 0.97, 3.4], [13.79, 10.29, 12.89], [9.48, 6.68, 5.86], [0.99, 7.55, 11.76], [10.75, 1.92, 10.44], [12.45, 10.69, 9.12], [3.72, 7.25, 5.67], [8.98, 9.63, 3.87], [11.75, 9.28, 1.88], [2.09, 5.73, 7.51], [2.38, 0.11, 4.77], [8.67, 2.09, 6.92], [7.76, 11.69, 9.7], [11.11, 13.42, 10.3], [10.12, 13.6, 13.11], [6.47, 13.9, 0.32], [2.4, 12.08, 1.14], [5.65, 3.36, 13.52], [6.82, 10.68, 5.25], [13.38, 12.97, 13.67], [2.27, 3.12, 6.23], [11.91, 12.13, 2.33], [13.94, 11.61, 5.5], [1.7, 1.97, 10.54], [8.23, 2.69, 4.24], [8.08, 1.6, 10.13], [0.12, 1.25, 1.13], [7.05, 5.51, 5.57], [5.18, 0.12, 4.78], [7.59, 13.92, 11.98], [3.64, 13.1, 13.31], [5.87, 12.54, 3.0], [2.54, 1.51, 13.94], [10.83, 3.42, 3.61], [1.77, 9.88, 10.68], [12.34, 0.26, 6.2], [5.0, 2.84, 7.25], [4.31, 3.16, 9.91], [8.49, 9.63, 7.79], [13.76, 13.93, 11.07], [1.08, 7.55, 2.23], [9.71, 14.03, 6.75], [1.61, 9.74, 14.43], [9.16, 12.6, 2.81], [12.62, 3.3, 6.94], [9.48, 4.26, 14.17], [13.32, 7.01, 9.91], [9.89, 8.5, 10.23]]}}, "density": {"method": "The volume that VASP's r²SCAN+rVV10 gave after the learned potential's quench.", "known_error": "It was about 4% under the measured density in 32 chalcogenide glasses and films.", "g_per_cm3": 4.65}, "thermal_conductivity": {"method": "Calculated by the harmonic theory of Allen and Feldman, in r²SCAN+rVV10 without spin, by our plane-wave PAW DFT code. That relaxed the cell's atoms again at its volume, to 0.003 eV/Å, and found its force constants by perturbation theory, at 300 eV and Γ. They were interpolated to 4×4×4 wavevectors. The long-ranged forces of the Born charges are left out in this cell, where the filled and empty levels at that k-point, which may be a defect's, lie within 0.5 eV, and the levels there are smeared by 0.05 eV. A mode's diffusivity sums its couplings to the others by the heat flux, and we gave that sum's delta function a Gaussian's standard deviation of 0.37 meV, which is four spacings of the lower half of the modes. The modes have Bose–Einstein statistics, and the structure is frozen at every temperature. Anharmonicity, the long free paths of sound waves, any electrons' heat and a film's interfaces are left out.", "known_error": "It usually reads low, and it failed its check on changes. For about 35 chalcogenide glasses and films at room temperature, it gave a median of about 0.75 of the measured value, and 0.6 to 1.15 for eight in ten. Most bulk selenides read about 0.7, as did Ge₂Sb₂Te₅, the best-measured film, while one laboratory's films and two Te-rich glasses mostly read high. It followed the changes among bulk Ge–Ga–Se glasses, but among like tellurides it did worse than assuming none. Other temperatures are unchecked, and many such glasses soften or crystallise below 600 K.", "at_300_k_w_per_m_k": 0.148, "along_x_y_and_z_at_300_k_w_per_m_k": [0.143, 0.17, 0.131], "by_temperature_w_per_m_k": {"100 K": 0.136, "150 K": 0.143, "200 K": 0.146, "250 K": 0.147, "300 K": 0.148, "400 K": 0.149, "500 K": 0.15, "600 K": 0.15}}, "run_times": ["r²SCAN+rVV10 relaxation, perturbation theory and Allen–Feldman sums in our DFT code (100 atoms): 831 s on 16 vCPUs (AMD EPYC)."]}